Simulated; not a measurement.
{"formula": "La6MgTe8", "space_group": "Fm-3m", "property": "electric field gradients and quadrupole couplings", "method": {"name": "r²SCAN+rVV10", "program": "dft", "known_error": "In our tests on 74 crystals, 83 quadrupole couplings of various elements lay typically 10% from the measured ones, and within 25% four times in five, though small ones can be far off."}, "notes": ["The gradients are for atoms at rest. Vzz is the tensor's principal value of largest size. A coupling is the size of eQVzz/h, for the isotope's tabulated quadrupole moment Q (Stone, IAEA, INDC(NDS)-0833, 2021). A site's number counts its element's sites in the structure's order.", "Spin–orbit coupling is left out, which can move the gradients at and beside Te. In our tests it moved some heavy elements' by next to nothing, and Bi's in Bi₂Se₃ by over half."], "structure": {"cell": {"a": 12.846}, "sites": [["Mg", "4a", 0, 0, 0], ["La", "24d", 0, 0.25, 0.25], ["Te", "8c", 0.25, 0.25, 0.25], ["Te", "24e", 0.2392, 0, 0]], "relaxed_in": "r²SCAN+rVV10", "starting_structure": "a guess, made by putting other elements into a known structure and scaling its cell"}, "values": {"sites": {"Mg": {"Vzz_1e21_V_per_m2": 0.0}, "La": {"Vzz_1e21_V_per_m2": -1.28, "asymmetry": 0.66, "Vzz_axis": "along ⟨110⟩", "isotope": "139La", "quadrupole_coupling_size_MHz": 6.39, "highest_NQR_line_MHz": 1.31}, "Te1": {"Vzz_1e21_V_per_m2": 0.0}, "Te2": {"Vzz_1e21_V_per_m2": 3.62, "asymmetry": 0.0}}}, "ground_state": {"method": "r²SCAN+rVV10", "program": "dft", "energy_above_hull_meV_per_atom": 30, "magnetic_order": "none"}, "notes_on_the_results": {"notes": ["At Te2, a coarser mesh of k-points may change the gradient by up to a quarter, or by 0.04 × 10²¹ V/m² where it is small."]}, "run_times": {"this_property": ["r²SCAN+rVV10 single point with electric field gradients, 2 runs (15 atoms): 8 s (6×6×6 k-mesh) and 12 s (7×7×7 k-mesh) on 16 vCPUs (AMD EPYC)."]}}